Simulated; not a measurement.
{"material": "amorphous B₅₄N₄₆ at 2.151 g/cm³", "family": "covalent amorphous films", "design": {"base": "B", "second": "N", "second_percent": 46, "third": null, "third_percent": 0, "fourth": null, "fourth_percent": 0, "packing": 61}, "nominal_atomic_percent": {"B": 54.0, "N": 46.0}, "method": "One cell of this glass, which learned potentials quenched from the melt and DFT then relaxed. One cell's values scatter about the glass's. Springs hindered gas molecules from forming while it was hot, and where there is Si they also hinder any O from bonding to C or H. The density is an input. So fast a quench leaves far more dangling bonds than a real film has, and the composition may really crystallise or unmix. VASP then calculated the cells in r²SCAN+rVV10 at one k-point, without spin. A cell counts as relaxed if no force is over 0.15 eV/Å. A learned potential proposes how the ions follow a strain or a field, and directions in which it slides are pinned. That can leave one cell's modulus a fifth too high. The moduli are Voigt's averages, an upper bound. Neighbours are counted within 0.4 Å of the sum of their covalent radii but not across four-membered rings, and their means are over the atoms other than hydrogen. The mean bond length averages each kind of bond's median, and leaves out bonds to hydrogen. The formation energy is from the elements' crystals and molecules, whose runs had their own cutoff and k-meshes, with no correction. The electrons' responses are plain r²SCAN's. The spectrum is of independent electrons on a finer mesh, with the empty bands raised by HSE06's shift. The index is at 633 nm, from ε∞ in a finite field, with that spectrum's dispersion. A defect's absorption can pull a cell's index below √ε∞.", "check_against_measurements": {"summary": "Against measurements on deposited films, at their measured densities, this method's mean error, and its root-mean-square error in a change, were: Young's modulus 15% high and 31% (9 cases, and 4 with no value); index 31% high and 76% (10 cases, and 7 with no value); dielectric constant κ 4% low and 23% (13 cases, and 1 with no value). Over amorphous materials of all sorts, they were 1% high and 2% for 50 bond lengths, and 1% high and 13% for 53 coordination numbers. The index did no better than predicting no change. No formation energy or thermal conductivity was compared.", "properties": {"Young's modulus": {"bar": "missed, with an error in a change of 31%, against a bar of 22% and 143% for predicting no change", "least_change_taken_as_resolved": "37%"}, "dielectric constant κ": {"bar": "missed, with an error in a change of 23%, against a bar of 15% and 40% for predicting no change", "least_change_taken_as_resolved": "27%"}, "mean bond length": {"bar": "missed, with an error in a change of 2.7% among films, against a bar of 2% and 22% for predicting no change", "least_change_taken_as_resolved": "4%"}, "mean coordination number": {"bar": "missed, with an error in a change of 13% (15% among films), against a bar of 10% and 69% for predicting no change", "least_change_taken_as_resolved": "17%"}}, "failed": {"refractive index": "an error in a change of 76%, against a bar of 3.5% and 18% for predicting no change"}}, "atoms_in_the_cell": {"B": 54, "N": 46}, "density_g_per_cm3": 2.151, "youngs_modulus_gpa": 169.545, "mean_coordination": 3.06, "mean_bond_length_angstrom": 1.479, "formation_energy_ev_per_atom": -0.785, "pressure_gpa": -0.441, "static_dielectric_constant": 8.353, "refractive_index": 2.003, "bulk_modulus_gpa": 133.912, "shear_modulus_gpa": 65.767, "electronic_dielectric_constant": 5.497, "hse06_gap_between_levels_at_gamma_ev": 0.983, "failures": [], "structure_from_the_learned_potential": {"cubic_cell_side_angstrom": 9.824, "positions_angstrom": {"B": [[1.145, 6.806, 6.791], [8.567, 5.549, 6.951], [6.231, 3.843, 1.042], [5.495, 8.666, 5.488], [6.141, 5.867, 2.77], [0.618, 7.255, 3.196], [3.959, 4.516, 1.968], [3.523, 7.592, 6.231], [4.401, 4.364, 6.315], [1.189, 9.739, 0.104], [5.932, 2.925, 2.732], [7.982, 5.473, 4.519], [0.495, 4.694, 3.236], [8.079, 0.453, 7.467], [3.466, 3.16, 8.008], [8.774, 8.295, 1.802], [3.251, 0.286, 6.452], [9.071, 1.785, 9.272], [6.222, 8.421, 1.924], [6.161, 9.268, 8.846], [2.19, 7.418, 0.056], [4.341, 1.148, 8.796], [8.321, 4.205, 9.259], [2.371, 5.841, 3.373], [3.144, 8.963, 8.697], [1.59, 8.521, 5.224], [0.237, 2.25, 3.5], [4.096, 6.919, 1.979], [0.215, 9.64, 3.549], [9.236, 8.584, 6.514], [4.218, 8.116, 9.633], [3.21, 1.972, 4.546], [2.652, 5.092, 9.369], [9.507, 5.852, 1.282], [3.079, 5.206, 6.889], [7.895, 7.99, 7.266], [9.506, 3.785, 5.301], [6.619, 3.919, 7.088], [8.524, 2.835, 7.275], [4.276, 2.652, 6.555], [0.325, 6.012, 8.853], [9.672, 3.31, 1.294], [6.787, 7.366, 0.242], [3.529, 3.182, 0.567], [5.893, 1.049, 0.99], [7.425, 5.903, 0.02], [6.077, 1.537, 5.197], [6.048, 6.394, 6.71], [5.967, 2.481, 6.513], [5.897, 0.546, 3.435], [9.55, 1.266, 5.641], [3.184, 2.026, 2.901], [9.531, 0.851, 1.521], [2.199, 0.307, 1.384]], "N": [[5.57, 0.694, 9.415], [3.44, 7.518, 0.884], [1.747, 8.651, 9.103], [5.603, 4.46, 2.31], [2.938, 8.854, 5.7], [5.064, 7.527, 6.162], [5.87, 9.791, 4.836], [0.374, 3.57, 4.075], [9.819, 2.142, 2.105], [5.702, 4.993, 6.695], [9.011, 0.181, 6.392], [6.103, 2.432, 1.383], [8.776, 5.042, 5.518], [5.632, 8.038, 9.452], [3.352, 1.566, 5.784], [8.208, 1.712, 8.133], [9.195, 3.129, 9.795], [3.629, 4.646, 0.484], [7.486, 8.196, 1.206], [5.871, 0.022, 2.114], [5.482, 7.156, 2.328], [0.265, 1.069, 4.315], [7.036, 4.544, 0.153], [1.096, 5.964, 3.759], [8.973, 5.712, 9.706], [0.99, 8.477, 3.864], [9.314, 2.634, 6.122], [2.609, 6.565, 6.683], [3.426, 3.107, 2.024], [0.147, 5.97, 7.474], [3.614, 0.219, 7.827], [1.63, 6.152, 9.562], [7.211, 9.177, 7.872], [7.412, 6.653, 7.106], [0.078, 4.627, 1.889], [9.198, 9.567, 2.377], [0.667, 7.988, 6.168], [6.027, 1.965, 3.786], [2.76, 4.426, 8.064], [9.727, 0.637, 0.075], [9.627, 7.138, 1.997], [8.053, 4.199, 7.705], [2.889, 0.757, 2.35], [3.638, 2.367, 9.211], [7.25, 5.912, 3.568], [3.517, 5.76, 2.757]]}}, "structure_relaxed_by_dft": {"cubic_cell_side_angstrom": 9.824, "positions_angstrom": {"B": [[1.136, 6.758, 6.769], [8.566, 5.517, 6.932], [6.221, 3.921, 1.05], [5.488, 8.674, 5.477], [6.115, 5.959, 2.784], [0.653, 7.245, 3.177], [3.939, 4.526, 1.991], [3.507, 7.575, 6.209], [4.423, 4.318, 6.313], [1.231, 9.699, 0.073], [5.885, 2.977, 2.748], [7.964, 5.52, 4.507], [0.496, 4.686, 3.231], [8.071, 0.421, 7.498], [3.487, 3.128, 8.011], [8.835, 8.292, 1.773], [3.267, 0.252, 6.474], [9.085, 1.791, 9.262], [6.116, 8.481, 1.641], [6.162, 9.361, 8.968], [2.148, 7.385, 0.062], [4.229, 1.076, 8.887], [8.309, 4.198, 9.267], [2.379, 5.84, 3.457], [3.126, 9.024, 8.826], [1.573, 8.496, 5.226], [0.291, 2.237, 3.493], [4.053, 6.918, 2.013], [0.265, 9.629, 3.521], [9.255, 8.565, 6.57], [4.146, 8.222, 9.788], [3.211, 1.928, 4.539], [2.689, 5.084, 9.353], [9.569, 5.858, 1.258], [3.082, 5.168, 6.841], [7.885, 7.976, 7.335], [9.465, 3.749, 5.27], [6.617, 3.925, 7.091], [8.496, 2.809, 7.261], [4.298, 2.612, 6.551], [0.349, 5.968, 8.82], [9.695, 3.31, 1.289], [6.861, 7.394, 0.239], [3.511, 3.177, 0.579], [5.879, 1.139, 0.978], [7.462, 5.935, 9.785], [6.057, 1.509, 5.17], [6.03, 6.395, 6.696], [5.96, 2.481, 6.496], [5.902, 0.563, 3.381], [9.523, 1.237, 5.621], [3.161, 1.988, 2.881], [9.618, 0.858, 1.496], [2.398, 0.286, 1.202]], "N": [[5.596, 0.814, 9.389], [3.342, 7.51, 0.959], [1.639, 8.544, 9.12], [5.602, 4.511, 2.337], [2.919, 8.827, 5.71], [5.062, 7.519, 6.145], [5.874, 9.799, 4.806], [0.397, 3.559, 4.081], [0.072, 2.145, 2.094], [5.692, 4.986, 6.698], [8.965, 0.146, 6.38], [6.087, 2.518, 1.39], [8.732, 5.001, 5.494], [5.641, 8.232, 9.819], [3.389, 1.542, 5.786], [8.214, 1.695, 8.13], [9.18, 3.135, 9.799], [3.646, 4.643, 0.49], [7.549, 8.182, 1.198], [5.888, 0.097, 2.053], [5.44, 7.182, 2.298], [0.275, 1.049, 4.315], [7.014, 4.609, 0.136], [1.079, 5.946, 3.784], [8.984, 5.731, 9.688], [1.014, 8.458, 3.858], [9.263, 2.603, 6.09], [2.596, 6.504, 6.591], [3.409, 3.113, 2.042], [0.152, 5.9, 7.443], [3.598, 0.198, 7.838], [1.638, 6.082, 9.537], [7.186, 9.156, 7.948], [7.401, 6.652, 7.089], [0.085, 4.626, 1.885], [9.283, 9.567, 2.332], [0.643, 7.952, 6.172], [5.968, 1.984, 3.783], [2.805, 4.412, 8.039], [9.771, 0.667, 0.053], [9.702, 7.134, 1.962], [8.033, 4.174, 7.703], [2.879, 0.739, 2.329], [3.562, 2.353, 9.229], [7.258, 6.016, 3.565], [3.507, 5.751, 2.82]]}}, "run_times": ["melt and quenches on learned NEPs in LAMMPS, and an anneal on PET-MAD-S 1.6, 6 runs (100 atoms): 4,622 to 5,473 s each on 4 vCPUs (AMD EPYC).", "r²SCAN+rVV10 relaxation in VASP, 4 runs (100 atoms): 237 to 685 s each on 16 vCPUs (AMD EPYC, Intel Xeon).", "r²SCAN response to a field in VASP, 3 runs (100 atoms): 553 to 1,779 s each on 16 vCPUs (AMD EPYC, Intel Xeon).", "r²SCAN+rVV10 force constants in VASP, 3 runs (100 atoms): 397 to 1,080 s each on 16 vCPUs (AMD EPYC, Intel Xeon).", "r²SCAN+rVV10 elastic constants in VASP, 4 runs (100 atoms): 661 to 858 s each on 16 vCPUs (AMD EPYC).", "HSE06 levels in VASP, 3 runs (100 atoms): 79 to 91 s each on 16 vCPUs (AMD EPYC).", "r²SCAN optical spectrum in VASP, 3 runs (100 atoms): 184 to 324 s each on 16 vCPUs (AMD EPYC, Intel Xeon).", "r²SCAN response to a field in VASP (again, by damped steps, as the Born charges had missed their sum rule), 2 runs (100 atoms): 1,712 to 5,246 s each on 16 vCPUs (AMD EPYC)."]}